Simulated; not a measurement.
{"formula": "Er3O2F5", "space_group": "Pnma", "property": "refractive index and optical absorption", "method": {"name": "r²SCAN by independent particles, moved to HSE06's gap, without excitons, local fields, phonons or spin–orbit coupling", "program": "our DFT code"}, "notes": ["The 4f electrons of Er are held in the core, so every transition from or to them is missing, and the real crystal can absorb light below these onsets.", "The onsets share the error of HSE06's gap. In our tests on 19 crystals other than halides to which it gave over 6 eV, HSE06 missed the measured gap, mostly an edge of absorption, by 0.65 eV on average, and was usually too narrow.", "The remaining notes are on the crystal's structure and ground state.", "Er is calculated as trivalent, with its 4f electrons held in the core, so their moment and levels are left out. Its PAW file is pslibrary's, regenerated with an added f projector that was set by agreement with VASP.", "The gap in r²SCAN is usually too narrow, but the 4f levels that are left out, above all Pr's and Tb's, can really lie inside a wide gap, and make the real one narrower still."], "structure": {"cell": {"a": 5.557, "b": 16.897, "c": 5.294}, "sites": [["Er", "4c", 0.2383, 0.25, 0.0415], ["Er", "8d", 0.1737, 0.0972, 0.4622], ["O", "8d", 0.0378, 0.6684, 0.7973], ["F", "4c", 0.1134, 0.25, 0.6385], ["F", "8d", 0.115, 0.5137, 0.7158], ["F", "8d", 0.1646, 0.6261, 0.3269]], "relaxed_in": "r²SCAN", "starting_structure": "a calculated one from the Materials Project"}, "values": {"refractive_index_at_long_wavelengths": 1.68, "electronic_permittivity": 2.83, "refractive_index_at_589_nm": 1.7, "refractive_index_at_589_nm_by_polarisation": {"along a": 1.71, "along b": 1.69, "along c": 1.69}, "birefringence_at_long_wavelengths": 0.027, "birefringence_at_589_nm": 0.029, "abbe_number": 75, "onset_of_direct_absorption_at_1_per_μm_eV": 8.01, "onset_above_band_gap_eV": 0.52, "onset_of_direct_absorption_at_10_per_μm_eV": 8.42, "direct_absorption_at_589_nm_per_μm": 0, "efficiency_of_an_ideal_solar_cell_0.5_μm_thick_by_direct_absorption_percent": 0.0}, "ground_state": {"method": "r²SCAN", "program": "our DFT code", "energy_above_hull_meV_per_atom": 0, "magnetic_order_without_4f_moments": "none"}, "notes_on_the_results": {"notes": ["Every transition is moved up by 1.06 eV, which makes the least direct gap 7.49 eV, as in HSE06. That is also its band gap.", "The transition across r²SCAN's least direct gap, at Γ, is weak: its Kane energy 2|p|²/m is 0.40 eV, as a mean over polarisations (1.2 along a, 0.00 along b and 0.00 along c). That is summed over the 2 transitions within about 0.03 eV of the lowest. The first transition at that point whose mean Kane energy is 1 eV or more lies 0.46 eV higher.", "Direct absorption that is under 1 per μm, but can still matter in a thick piece, begins at the least direct gap of 7.49 eV.", "Some polarisation reaches 1 per μm at 7.95 eV, and at 8.13 eV all of them do, a spread of 0.18 eV. By axis, it is first reached at 8.13 eV along a, 7.95 eV along b and 8.10 eV along c.", "Up to 14 eV, the mean ε₂, smoothed by 0.1 eV, has peaks of 2.8 at 9.6 eV and 4.9 at 12.1 eV."], "on_the_method": {"known_error": "We have no test with 4f electrons held in the core, and in our tests on 54 other crystals with direct gaps over 1.2 eV, it missed the refractive index measured below the gap by 3% on average."}}, "run_times": {"this_property": ["Our DFT code, HSE06 single point with band energies (40 atoms, 12 k-points, bands at 6 k-points): 10 min on 16 vCPUs (AMD EPYC).", "Our DFT code, r²SCAN single point with independent-particle optics, 2 runs (40 atoms, 32 k-points): 71 s (1 k-point for the optics, 138 empty bands) and 11 min (178 empty bands, k·p interpolation between the k-points) on 4 vCPUs (AMD EPYC).", "Together these used 3.5 vCPU-hours."]}}